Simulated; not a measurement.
{"material": "amorphous B₀.₉Dy₀.₁O₁.₅ on 4H-SiC", "family": "amorphous insulators on GaN and silicon carbide", "design": {"channel": "4H-SiC", "host": "B", "guest": "Dy", "share": 0.1, "nitrogen": 0}, "what": "one periodic stack of amorphous B₀.₉Dy₀.₁O₁.₅ and 4H-SiC(0001), with two interfaces", "formula": "Dy5B43C120H24O84Si120", "method": "Quenched from the melt with the learned potential PET-MAD, and partly relaxed in r²SCAN (our DFT code) with the channel's inner planes held. The barriers use this stack's line-up, HSE06 edges for the channel, and dielectric-dependent PBE0 edges for the vibrating glass. The channel is two mirrored halves, whose backs are capped with hydrogen and face each other across a gap.", "check_against_measurements": {"summary": "Barriers for holes were compared with 18 photoemission values from three groups, mostly of simple oxides on GaN. A change of insulator within one group's values was 0.63 eV off, against 1.03 eV for predicting no change, but among the metal oxides alone it was hardly better than predicting no change. Barriers for electrons failed the same check (1.6 eV off, no better than no change), and oxynitrides, the interface's own dipole and the other properties are unchecked.", "properties": {"barrier for holes": {"bar": "missed, with an error in a change of 0.63 eV, where 0.5 was allowed and predicting no change gives 1.03", "least_change_taken_as_resolved": "0.65 eV"}}, "failed": {"barrier for electrons": "an error in a change of 1.63 eV, against a bar of 0.50 and 1.60 for predicting no change"}}, "known_limit": "Against 12 measured cases on GaN and SiC, ten of this method's conduction edges were within about 0.8 eV, as often high as low. MgO's was about 3 eV too low, and that of an oxide of Al and Ti 1.5 eV too high. So a change in the barrier for electrons between insulators was no better than predicting none. Where our DFT code holds a lanthanide's 4f shell in the core, it uses pslibrary's PAW files with an added f projector. That projector was set by agreement with VASP, so a repeat in VASP isn't wholly independent.", "caveats": ["The learned potential treated Dy as Y. DFT has Dy with its 4f shell in the core, so the edges leave out any 4f levels.", "By our own rule, a cell is partly crystallised if its cations' strongest Bragg peak is over half a perfect crystal's. Glassy ones have 0.15 to 0.4 of it, and some lie between.", "The hybrid's gaps of these glasses can miss those of real films by about 2 eV either way. Silica's is 9.9 eV against a measured 8.9 (Afanas'ev and Stesmans, 2000), and MgO's barriers on GaN are 2.3 eV for holes and 0.1 for electrons, against a measured 1.2 and 2.8 (Supardan and colleagues, 2019)."], "quench_ps": 13.8, "partly_crystallised": false, "strongest_bragg_peak_of_the_cations": 0.167, "barriers_ev": {"electrons": 2.432, "holes": 3.684}, "r2scan_gap_at_one_k_point_ev": 2.713, "largest_force_left_ev_angstrom": 0.184, "structure_from_learned_potential": {"lattice_angstrom": [[9.228, 5.328, 0.0], [-9.228, 5.328, 0.0], [0.0, 0.0, 47.248]], "sites_fractional": [["Si", 0.9991, 0.4987, 0.5785], ["Si", 0.1658, 0.8326, 0.5796], ["Si", 0.9971, 0.0013, 0.579], ["Si", 0.1707, 0.3379, 0.5824], ["Si", 0.3297, 0.6673, 0.5802], ["Si", 0.3321, 0.166, 0.5791], ["Si", 0.5053, 0.5073, 0.5813], ["Si", 0.657, 0.8267, 0.5808], ["Si", 0.496, 0.0045, 0.5809], ["Si", 0.6712, 0.3376, 0.5795], ["Si", 0.8347, 0.6641, 0.5789], ["Si", 0.8358, 0.1623, 0.5808], ["C", 0.1634, 0.6662, 0.566], ["C", 0.3311, 0.9998, 0.5661], ["C", 0.1668, 0.169, 0.5673], ["C", 0.3357, 0.5019, 0.5673], ["C", 0.4964, 0.8373, 0.5673], ["C", 0.5012, 0.3353, 0.568], ["C", 0.6697, 0.6685, 0.5664], ["C", 0.8278, 0.9953, 0.5666], ["C", 0.6687, 0.1673, 0.5684], ["C", 0.834, 0.4994, 0.5644], ["C", 0.9998, 0.8349, 0.5672], ["C", 0.001, 0.3317, 0.5676], ["Si", 0.166, 0.6666, 0.5265], ["Si", 0.3329, 0.9995, 0.5265], ["Si", 0.1669, 0.1678, 0.527], ["Si", 0.3337, 0.5001, 0.5274], ["Si", 0.4993, 0.8343, 0.5272], ["Si", 0.5003, 0.3343, 0.5272], ["Si", 0.6671, 0.667, 0.5268], ["Si", 0.8316, 0.9987, 0.5268], ["Si", 0.6674, 0.1666, 0.5273], ["Si", 0.8333, 0.4997, 0.5257], ["Si", 0.9998, 0.8335, 0.5268], ["Si", 0.0004, 0.333, 0.5272], ["C", 0.1667, 0.5, 0.5135], ["C", 0.3333, 0.8333, 0.5135], ["C", 0.1667, 1.0, 0.5135], ["C", 0.3333, 0.3333, 0.5135], ["C", 0.5, 0.6667, 0.5135], ["C", 0.5, 0.1667, 0.5135], ["C", 0.6667, 0.5, 0.5135], ["C", 0.8333, 0.8333, 0.5135], ["C", 0.6667, 1.0, 0.5135], ["C", 0.8333, 0.3333, 0.5135], ["C", 0.0, 0.6667, 0.5135], ["C", 0.0, 0.1667, 0.5135], ["Si", 0.1667, 0.5, 0.4734], ["Si", 0.3333, 0.8333, 0.4734], ["Si", 0.1667, 1.0, 0.4734], ["Si", 0.3333, 0.3333, 0.4734], ["Si", 0.5, 0.6667, 0.4734], ["Si", 0.5, 0.1667, 0.4734], ["Si", 0.6667, 0.5, 0.4734], ["Si", 0.8333, 0.8333, 0.4734], ["Si", 0.6667, 1.0, 0.4734], ["Si", 0.8333, 0.3333, 0.4734], ["Si", 0.0, 0.6667, 0.4734], ["Si", 0.0, 0.1667, 0.4734], ["C", 0.1667, 0.6667, 0.4601], ["C", 0.3333, 0.0, 0.4601], ["C", 0.1667, 0.1667, 0.4601], ["C", 0.3333, 0.5, 0.4601], ["C", 0.5, 0.8333, 0.4601], ["C", 0.5, 0.3333, 0.4601], ["C", 0.6667, 0.6667, 0.4601], ["C", 0.8333, 0.0, 0.4601], ["C", 0.6667, 0.1667, 0.4601], ["C", 0.8333, 0.5, 0.4601], ["C", 0.0, 0.8333, 0.4601], ["C", 0.0, 0.3333, 0.4601], ["Si", 0.1667, 0.6667, 0.4201], ["Si", 0.3333, 0.0, 0.4201], ["Si", 0.1667, 0.1667, 0.4201], ["Si", 0.3333, 0.5, 0.4201], ["Si", 0.5, 0.8333, 0.4201], ["Si", 0.5, 0.3333, 0.4201], ["Si", 0.6667, 0.6667, 0.4201], ["Si", 0.8333, 0.0, 0.4201], ["Si", 0.6667, 0.1667, 0.4201], ["Si", 0.8333, 0.5, 0.4201], ["Si", 0.0, 0.8333, 0.4201], ["Si", 0.0, 0.3333, 0.4201], ["C", 1.0, 0.5, 0.4069], ["C", 0.1667, 0.8333, 0.4069], ["C", 0.0, 0.0, 0.4069], ["C", 0.1667, 0.3333, 0.4069], ["C", 0.3333, 0.6667, 0.4069], ["C", 0.3333, 0.1667, 0.4069], ["C", 0.5, 0.5, 0.4069], ["C", 0.6667, 0.8333, 0.4069], ["C", 0.5, 1.0, 0.4069], ["C", 0.6667, 0.3333, 0.4069], ["C", 0.8333, 0.6667, 0.4069], ["C", 0.8333, 0.1667, 0.4069], ["Si", 1.0, 0.5, 0.3668], ["Si", 0.1667, 0.8333, 0.3668], ["Si", 0.0, 0.0, 0.3668], ["Si", 0.1667, 0.3333, 0.3668], ["Si", 0.3333, 0.6667, 0.3668], ["Si", 0.3333, 0.1667, 0.3668], ["Si", 0.5, 0.5, 0.3668], ["Si", 0.6667, 0.8333, 0.3668], ["Si", 0.5, 1.0, 0.3668], ["Si", 0.6667, 0.3333, 0.3668], ["Si", 0.8333, 0.6667, 0.3668], ["Si", 0.8333, 0.1667, 0.3668], ["C", 0.1667, 0.6667, 0.3535], ["C", 0.3333, 0.0, 0.3535], ["C", 0.1667, 0.1667, 0.3535], ["C", 0.3333, 0.5, 0.3535], ["C", 0.5, 0.8333, 0.3535], ["C", 0.5, 0.3333, 0.3535], ["C", 0.6667, 0.6667, 0.3535], ["C", 0.8333, 0.0, 0.3535], ["C", 0.6667, 0.1667, 0.3535], ["C", 0.8333, 0.5, 0.3535], ["C", 0.0, 0.8333, 0.3535], ["C", 0.0, 0.3333, 0.3535], ["H", 0.1667, 0.6667, 0.3309], ["H", 0.3333, 0.0, 0.3309], ["H", 0.1667, 0.1667, 0.3309], ["H", 0.3333, 0.5, 0.3309], ["H", 0.5, 0.8333, 0.3309], ["H", 0.5, 0.3333, 0.3309], ["H", 0.6667, 0.6667, 0.3309], ["H", 0.8333, 0.0, 0.3309], ["H", 0.6667, 0.1667, 0.3309], ["H", 0.8333, 0.5, 0.3309], ["H", 0.0, 0.8333, 0.3309], ["H", 0.0, 0.3333, 0.3309], ["Si", 0.9999, 0.5029, 0.0001], ["Si", 0.1672, 0.8386, 0.0006], ["Si", 0.9907, 0.9968, 0.9997], ["Si", 0.1705, 0.3408, 0.9979], ["Si", 0.3365, 0.6725, 0.0018], ["Si", 0.3279, 0.1615, 0.9993], ["Si", 0.5009, 0.5042, 0.0014], ["Si", 0.6708, 0.8363, 0.0025], ["Si", 0.4986, 0.9956, 0.9991], ["Si", 0.6642, 0.3451, 0.9974], ["Si", 0.829, 0.6653, 0.0014], ["Si", 0.837, 0.1745, 0.0], ["C", 0.1675, 0.6707, 0.0129], ["C", 0.3356, 0.001, 0.0137], ["C", 0.1622, 0.1664, 0.0113], ["C", 0.3344, 0.5043, 0.0135], ["C", 0.5032, 0.836, 0.0144], ["C", 0.4944, 0.3321, 0.0126], ["C", 0.6661, 0.6682, 0.0154], ["C", 0.8332, 0.0058, 0.0144], ["C", 0.6641, 0.1716, 0.0101], ["C", 0.8325, 0.5005, 0.0136], ["C", 0.9976, 0.8338, 0.0132], ["C", 0.0041, 0.3387, 0.0133], ["Si", 0.1665, 0.6673, 0.0533], ["Si", 0.3343, 0.0005, 0.0533], ["Si", 0.1655, 0.1667, 0.0524], ["Si", 0.3334, 0.5005, 0.0534], ["Si", 0.5006, 0.8339, 0.0539], ["Si", 0.499, 0.3325, 0.0529], ["Si", 0.6664, 0.6667, 0.0543], ["Si", 0.8339, 0.0015, 0.0538], ["Si", 0.6658, 0.168, 0.0521], ["Si", 0.8329, 0.4994, 0.0533], ["Si", 0.9995, 0.8334, 0.0533], ["Si", 0.0011, 0.3343, 0.053], ["C", 0.1667, 0.5, 0.0665], ["C", 0.3333, 0.8333, 0.0665], ["C", 0.1667, 1.0, 0.0665], ["C", 0.3333, 0.3333, 0.0665], ["C", 0.5, 0.6667, 0.0665], ["C", 0.5, 0.1667, 0.0665], ["C", 0.6667, 0.5, 0.0665], ["C", 0.8333, 0.8333, 0.0665], ["C", 0.6667, 1.0, 0.0665], ["C", 0.8333, 0.3333, 0.0665], ["C", 0.0, 0.6667, 0.0665], ["C", 0.0, 0.1667, 0.0665], ["Si", 0.1667, 0.5, 0.1066], ["Si", 0.3333, 0.8333, 0.1066], ["Si", 0.1667, 1.0, 0.1066], ["Si", 0.3333, 0.3333, 0.1066], ["Si", 0.5, 0.6667, 0.1066], ["Si", 0.5, 0.1667, 0.1066], ["Si", 0.6667, 0.5, 0.1066], ["Si", 0.8333, 0.8333, 0.1066], ["Si", 0.6667, 1.0, 0.1066], ["Si", 0.8333, 0.3333, 0.1066], ["Si", 0.0, 0.6667, 0.1066], ["Si", 0.0, 0.1667, 0.1066], ["C", 0.1667, 0.6667, 0.1199], ["C", 0.3333, 0.0, 0.1199], ["C", 0.1667, 0.1667, 0.1199], ["C", 0.3333, 0.5, 0.1199], ["C", 0.5, 0.8333, 0.1199], ["C", 0.5, 0.3333, 0.1199], ["C", 0.6667, 0.6667, 0.1199], ["C", 0.8333, 0.0, 0.1199], ["C", 0.6667, 0.1667, 0.1199], ["C", 0.8333, 0.5, 0.1199], ["C", 0.0, 0.8333, 0.1199], ["C", 0.0, 0.3333, 0.1199], ["Si", 0.1667, 0.6667, 0.1599], ["Si", 0.3333, 0.0, 0.1599], ["Si", 0.1667, 0.1667, 0.1599], ["Si", 0.3333, 0.5, 0.1599], ["Si", 0.5, 0.8333, 0.1599], ["Si", 0.5, 0.3333, 0.1599], ["Si", 0.6667, 0.6667, 0.1599], ["Si", 0.8333, 0.0, 0.1599], ["Si", 0.6667, 0.1667, 0.1599], ["Si", 0.8333, 0.5, 0.1599], ["Si", 0.0, 0.8333, 0.1599], ["Si", 0.0, 0.3333, 0.1599], ["C", 1.0, 0.5, 0.1731], ["C", 0.1667, 0.8333, 0.1731], ["C", 0.0, 0.0, 0.1731], ["C", 0.1667, 0.3333, 0.1731], ["C", 0.3333, 0.6667, 0.1731], ["C", 0.3333, 0.1667, 0.1731], ["C", 0.5, 0.5, 0.1731], ["C", 0.6667, 0.8333, 0.1731], ["C", 0.5, 1.0, 0.1731], ["C", 0.6667, 0.3333, 0.1731], ["C", 0.8333, 0.6667, 0.1731], ["C", 0.8333, 0.1667, 0.1731], ["Si", 1.0, 0.5, 0.2132], ["Si", 0.1667, 0.8333, 0.2132], ["Si", 0.0, 0.0, 0.2132], ["Si", 0.1667, 0.3333, 0.2132], ["Si", 0.3333, 0.6667, 0.2132], ["Si", 0.3333, 0.1667, 0.2132], ["Si", 0.5, 0.5, 0.2132], ["Si", 0.6667, 0.8333, 0.2132], ["Si", 0.5, 1.0, 0.2132], ["Si", 0.6667, 0.3333, 0.2132], ["Si", 0.8333, 0.6667, 0.2132], ["Si", 0.8333, 0.1667, 0.2132], ["C", 0.1667, 0.6667, 0.2265], ["C", 0.3333, 0.0, 0.2265], ["C", 0.1667, 0.1667, 0.2265], ["C", 0.3333, 0.5, 0.2265], ["C", 0.5, 0.8333, 0.2265], ["C", 0.5, 0.3333, 0.2265], ["C", 0.6667, 0.6667, 0.2265], ["C", 0.8333, 0.0, 0.2265], ["C", 0.6667, 0.1667, 0.2265], ["C", 0.8333, 0.5, 0.2265], ["C", 0.0, 0.8333, 0.2265], ["C", 0.0, 0.3333, 0.2265], ["H", 0.1667, 0.6667, 0.2492], ["H", 0.3333, 0.0, 0.2492], ["H", 0.1667, 0.1667, 0.2492], ["H", 0.3333, 0.5, 0.2492], ["H", 0.5, 0.8333, 0.2492], ["H", 0.5, 0.3333, 0.2492], ["H", 0.6667, 0.6667, 0.2492], ["H", 0.8333, 0.0, 0.2492], ["H", 0.6667, 0.1667, 0.2492], ["H", 0.8333, 0.5, 0.2492], ["H", 0.0, 0.8333, 0.2492], ["H", 0.0, 0.3333, 0.2492], ["O", 0.042, 0.0647, 0.7405], ["O", 0.8523, 0.1424, 0.6156], ["B", 0.7531, 0.4103, 0.7231], ["O", 0.6556, 0.5579, 0.9257], ["B", 0.817, 0.8712, 0.9539], ["B", 0.3734, 0.7349, 0.8113], ["Dy", 0.3501, 0.5259, 0.9351], ["O", 0.8566, 0.1915, 0.9665], ["O", 0.3218, 0.3973, 0.6741], ["O", 0.4833, 0.0344, 0.6155], ["B", 0.9403, 0.383, 0.6953], ["B", 0.0079, 0.9446, 0.7252], ["O", 0.83, 0.346, 0.7135], ["B", 0.6662, 0.5273, 0.9557], ["B", 0.8827, 0.137, 0.6754], ["O", 0.6546, 0.7051, 0.8883], ["B", 0.6847, 0.7276, 0.8597], ["B", 0.894, 0.4313, 0.83], ["O", 0.1333, 0.1414, 0.8514], ["B", 0.1774, 0.036, 0.9004], ["O", 0.0459, 0.7396, 0.6994], ["B", 0.5845, 0.6722, 0.6316], ["B", 0.2583, 0.1326, 0.8544], ["O", 0.5083, 0.8597, 0.8119], ["B", 0.7122, 0.6917, 0.9142], ["B", 0.441, 0.0925, 0.6863], ["O", 0.9288, 0.8075, 0.7352], ["O", 0.8305, 0.5123, 0.8361], ["O", 0.6902, 0.8406, 0.9679], ["B", 0.9408, 0.2373, 0.8506], ["B", 0.9308, 0.0854, 0.6276], ["O", 0.9522, 0.9623, 0.9653], ["O", 0.4107, 0.2006, 0.7003], ["O", 0.1539, 0.7099, 0.6561], ["O", 0.7133, 0.7133, 0.6482], ["O", 0.2009, 0.9803, 0.9239], ["O", 0.9584, 0.2, 0.822], ["B", 0.1187, 0.4652, 0.8796], ["B", 0.4463, 0.8259, 0.9509], ["O", 0.9868, 0.5991, 0.9213], ["O", 0.5827, 0.5472, 0.6852], ["O", 0.4752, 0.2649, 0.7901], ["B", 0.1119, 0.9219, 0.79], ["O", 0.9693, 0.4925, 0.6138], ["B", 0.2094, 0.8238, 0.7924], ["O", 0.0492, 0.545, 0.8759], ["O", 0.8962, 0.3502, 0.9273], ["O", 0.38, 0.276, 0.7454], ["O", 0.5134, 0.8782, 0.6987], ["O", 0.6152, 0.0712, 0.8622], ["O", 0.9024, 0.6519, 0.8795], ["O", 0.4749, 0.7983, 0.9248], ["O", 0.9633, 0.2779, 0.6831], ["O", 0.6216, 0.7986, 0.6143], ["O", 0.19, 0.8959, 0.7694], ["B", 0.2271, 0.9924, 0.9519], ["B", 0.4554, 0.5199, 0.6715], ["B", 0.6684, 0.1891, 0.8466], ["O", 0.2847, 0.3265, 0.7863], ["Dy", 0.214, 0.5201, 0.647], ["O", 0.8197, 0.5554, 0.7272], ["B", 0.6165, 0.0146, 0.69], ["O", 0.2602, 0.7049, 0.6996], ["B", 0.7087, 0.6607, 0.6736], ["O", 0.1696, 0.8391, 0.614], ["O", 0.5225, 0.5161, 0.9667], ["O", 0.3385, 0.9534, 0.6973], ["O", 0.3053, 0.1272, 0.9648], ["O", 0.1691, 0.3411, 0.6168], ["O", 0.9596, 0.098, 0.6564], ["B", 0.1273, 0.8025, 0.6411], ["O", 0.6142, 0.3242, 0.7312], ["O", 0.911, 0.1177, 0.87], ["B", 0.004, 0.0593, 0.7681], ["O", 0.76, 0.682, 0.8446], ["O", 0.7527, 0.0985, 0.9228], ["O", 0.3376, 0.1546, 0.6142], ["O", 0.3066, 0.6617, 0.6134], ["O", 0.1342, 0.855, 0.8135], ["B", 0.0107, 0.8343, 0.6821], ["O", 0.0518, 0.9685, 0.6971], ["B", 0.3702, 0.8455, 0.6991], ["O", 0.4613, 0.6258, 0.6535], ["B", 0.378, 0.292, 0.7747], ["O", 0.7595, 0.9689, 0.811], ["O", 0.3595, 0.1885, 0.8342], ["O", 0.0361, 0.9911, 0.7892], ["B", 0.8765, 0.0942, 0.8035], ["O", 0.7996, 0.8259, 0.926], ["O", 0.0042, 0.5159, 0.966], ["B", 0.1235, 0.6709, 0.687], ["O", 0.3571, 0.6931, 0.9665], ["O", 0.2754, 0.7465, 0.7934], ["O", 0.0652, 0.8725, 0.6548], ["O", 0.039, 0.5143, 0.6852], ["O", 0.9252, 0.1217, 0.7759], ["O", 0.8283, 0.2894, 0.8476], ["B", 0.8364, 0.6142, 0.8534], ["O", 0.6305, 0.8114, 0.849], ["B", 0.0333, 0.1033, 0.873], ["B", 0.8409, 0.4985, 0.6158], ["Dy", 0.1703, 0.4086, 0.81], ["O", 0.6632, 0.3914, 0.9639], ["O", 0.3423, 0.6121, 0.8239], ["O", 0.5865, 0.1224, 0.6855], ["Dy", 0.221, 0.1621, 0.6678], ["O", 0.9912, 0.0165, 0.6136], ["O", 0.8415, 0.7236, 0.6884], ["O", 0.5313, 0.5358, 0.6149], ["O", 0.0554, 0.0495, 0.8976], ["B", 0.8336, 0.2124, 0.9387], ["O", 0.6025, 0.2328, 0.8274], ["O", 0.4858, 0.9557, 0.9645], ["Dy", 0.654, 0.9462, 0.8928], ["O", 0.0821, 0.3616, 0.8579], ["O", 0.9923, 0.4582, 0.8111], ["O", 0.1974, 0.3704, 0.9643], ["B", 0.9813, 0.5969, 0.8925], ["O", 0.3887, 0.0992, 0.6566], ["O", 0.2136, 0.485, 0.8998], ["O", 0.7529, 0.0348, 0.6848], ["O", 0.2761, 0.0741, 0.8789], ["O", 0.7964, 0.6508, 0.9675], ["O", 0.8501, 0.6317, 0.613], ["B", 0.9606, 0.4855, 0.9386], ["B", 0.6318, 0.8796, 0.8234], ["B", 0.47, 0.2689, 0.7262], ["O", 0.1767, 0.8637, 0.9664], ["B", 0.478, 0.2272, 0.8174], ["O", 0.7091, 0.3711, 0.6141], ["B", 0.8965, 0.691, 0.7164], ["B", 0.4099, 0.0934, 0.6283]]}, "structure_after_r2scan": {"lattice_angstrom": [[9.228, 5.328, 0.0], [-9.228, 5.328, 0.0], [0.0, 0.0, 47.248]], "sites_fractional": [["Si", 0.9988, 0.4961, 0.5782], ["Si", 0.1658, 0.8309, 0.5794], ["Si", 0.9977, 0.9996, 0.5789], ["Si", 0.1709, 0.3359, 0.5818], ["Si", 0.3303, 0.6658, 0.5801], ["Si", 0.332, 0.1643, 0.579], ["Si", 0.5058, 0.5052, 0.5809], ["Si", 0.6579, 0.8248, 0.5807], ["Si", 0.4967, 0.0029, 0.5805], ["Si", 0.6702, 0.3352, 0.5794], ["Si", 0.8354, 0.6626, 0.5788], ["Si", 0.8366, 0.1609, 0.5809], ["C", 0.1637, 0.6646, 0.5661], ["C", 0.3311, 0.9982, 0.566], ["C", 0.167, 0.1672, 0.5672], ["C", 0.3363, 0.5008, 0.5672], ["C", 0.4973, 0.8358, 0.5674], ["C", 0.5006, 0.3331, 0.5679], ["C", 0.6704, 0.6669, 0.5662], ["C", 0.8282, 0.9937, 0.5667], ["C", 0.6694, 0.1659, 0.5684], ["C", 0.8336, 0.4975, 0.5643], ["C", 0.0, 0.8334, 0.5672], ["C", 0.0012, 0.33, 0.5673], ["Si", 0.166, 0.6662, 0.5265], ["Si", 0.3327, 0.9991, 0.5265], ["Si", 0.1671, 0.1674, 0.527], ["Si", 0.3338, 0.4999, 0.5273], ["Si", 0.4994, 0.8341, 0.5272], ["Si", 0.5002, 0.3338, 0.5272], ["Si", 0.6675, 0.6669, 0.5267], ["Si", 0.8316, 0.9983, 0.5269], ["Si", 0.6677, 0.1664, 0.5273], ["Si", 0.8331, 0.4994, 0.5256], ["Si", 0.9997, 0.8332, 0.5268], ["Si", 0.0003, 0.3326, 0.5271], ["C", 0.1667, 0.5, 0.5135], ["C", 0.3333, 0.8333, 0.5135], ["C", 0.1667, 1.0, 0.5135], ["C", 0.3333, 0.3333, 0.5135], ["C", 0.5, 0.6667, 0.5135], ["C", 0.5, 0.1667, 0.5135], ["C", 0.6667, 0.5, 0.5135], ["C", 0.8333, 0.8333, 0.5135], ["C", 0.6667, 1.0, 0.5135], ["C", 0.8333, 0.3333, 0.5135], ["C", 0.0, 0.6667, 0.5135], ["C", 0.0, 0.1667, 0.5135], ["Si", 0.1667, 0.5, 0.4734], ["Si", 0.3333, 0.8333, 0.4734], ["Si", 0.1667, 1.0, 0.4734], ["Si", 0.3333, 0.3333, 0.4734], ["Si", 0.5, 0.6667, 0.4734], ["Si", 0.5, 0.1667, 0.4734], ["Si", 0.6667, 0.5, 0.4734], ["Si", 0.8333, 0.8333, 0.4734], ["Si", 0.6667, 1.0, 0.4734], ["Si", 0.8333, 0.3333, 0.4734], ["Si", 0.0, 0.6667, 0.4734], ["Si", 0.0, 0.1667, 0.4734], ["C", 0.1667, 0.6667, 0.4601], ["C", 0.3333, 0.0, 0.4601], ["C", 0.1667, 0.1667, 0.4601], ["C", 0.3333, 0.5, 0.4601], ["C", 0.5, 0.8333, 0.4601], ["C", 0.5, 0.3333, 0.4601], ["C", 0.6667, 0.6667, 0.4601], ["C", 0.8333, 0.0, 0.4601], ["C", 0.6667, 0.1667, 0.4601], ["C", 0.8333, 0.5, 0.4601], ["C", 0.0, 0.8333, 0.4601], ["C", 0.0, 0.3333, 0.4601], ["Si", 0.1667, 0.6667, 0.4201], ["Si", 0.3333, 0.0, 0.4201], ["Si", 0.1667, 0.1667, 0.4201], ["Si", 0.3333, 0.5, 0.4201], ["Si", 0.5, 0.8333, 0.4201], ["Si", 0.5, 0.3333, 0.4201], ["Si", 0.6667, 0.6667, 0.4201], ["Si", 0.8333, 0.0, 0.4201], ["Si", 0.6667, 0.1667, 0.4201], ["Si", 0.8333, 0.5, 0.4201], ["Si", 0.0, 0.8333, 0.4201], ["Si", 0.0, 0.3333, 0.4201], ["C", 1.0, 0.5, 0.4069], ["C", 0.1667, 0.8333, 0.4069], ["C", 0.0, 0.0, 0.4069], ["C", 0.1667, 0.3333, 0.4069], ["C", 0.3333, 0.6667, 0.4069], ["C", 0.3333, 0.1667, 0.4069], ["C", 0.5, 0.5, 0.4069], ["C", 0.6667, 0.8333, 0.4069], ["C", 0.5, 1.0, 0.4069], ["C", 0.6667, 0.3333, 0.4069], ["C", 0.8333, 0.6667, 0.4069], ["C", 0.8333, 0.1667, 0.4069], ["Si", 1.0, 0.5, 0.3668], ["Si", 0.1667, 0.8333, 0.3668], ["Si", 0.0, 0.0, 0.3668], ["Si", 0.1667, 0.3333, 0.3668], ["Si", 0.3333, 0.6667, 0.3668], ["Si", 0.3333, 0.1667, 0.3668], ["Si", 0.5, 0.5, 0.3668], ["Si", 0.6667, 0.8333, 0.3668], ["Si", 0.5, 1.0, 0.3668], ["Si", 0.6667, 0.3333, 0.3668], ["Si", 0.8333, 0.6667, 0.3668], ["Si", 0.8333, 0.1667, 0.3668], ["C", 0.1667, 0.6667, 0.3535], ["C", 0.3333, 0.0, 0.3535], ["C", 0.1667, 0.1667, 0.3535], ["C", 0.3333, 0.5, 0.3535], ["C", 0.5, 0.8333, 0.3535], ["C", 0.5, 0.3333, 0.3535], ["C", 0.6667, 0.6667, 0.3535], ["C", 0.8333, 0.0, 0.3535], ["C", 0.6667, 0.1667, 0.3535], ["C", 0.8333, 0.5, 0.3535], ["C", 0.0, 0.8333, 0.3535], ["C", 0.0, 0.3333, 0.3535], ["H", 0.1667, 0.6667, 0.3309], ["H", 0.3333, 0.0, 0.3309], ["H", 0.1667, 0.1667, 0.3309], ["H", 0.3333, 0.5, 0.3309], ["H", 0.5, 0.8333, 0.3309], ["H", 0.5, 0.3333, 0.3309], ["H", 0.6667, 0.6667, 0.3309], ["H", 0.8333, 0.0, 0.3309], ["H", 0.6667, 0.1667, 0.3309], ["H", 0.8333, 0.5, 0.3309], ["H", 0.0, 0.8333, 0.3309], ["H", 0.0, 0.3333, 0.3309], ["Si", 0.9993, 0.5006, 0.0003], ["Si", 0.1669, 0.8367, 0.0008], ["Si", 0.9907, 0.9946, 0.9995], ["Si", 0.1701, 0.3386, 0.998], ["Si", 0.336, 0.6708, 0.0017], ["Si", 0.3288, 0.16, 0.9995], ["Si", 0.5017, 0.502, 0.0014], ["Si", 0.6707, 0.8343, 0.0024], ["Si", 0.4987, 0.9937, 0.9991], ["Si", 0.6648, 0.3419, 0.9979], ["Si", 0.8295, 0.6633, 0.0015], ["Si", 0.836, 0.1716, 1.0], ["C", 0.167, 0.6687, 0.0128], ["C", 0.3358, 0.9992, 0.0137], ["C", 0.1625, 0.1648, 0.0111], ["C", 0.3349, 0.5029, 0.0132], ["C", 0.5031, 0.8341, 0.0142], ["C", 0.4949, 0.3303, 0.0127], ["C", 0.6664, 0.6668, 0.0153], ["C", 0.8332, 0.0041, 0.0142], ["C", 0.6641, 0.1692, 0.0102], ["C", 0.833, 0.4989, 0.0138], ["C", 0.9978, 0.8322, 0.0132], ["C", 0.0031, 0.3362, 0.0131], ["Si", 0.1665, 0.667, 0.0532], ["Si", 0.3344, 0.0001, 0.0533], ["Si", 0.1653, 0.1662, 0.0523], ["Si", 0.3336, 0.5004, 0.0533], ["Si", 0.5007, 0.8336, 0.0538], ["Si", 0.4989, 0.3321, 0.0529], ["Si", 0.6664, 0.6665, 0.0542], ["Si", 0.8338, 0.0011, 0.0536], ["Si", 0.6657, 0.1674, 0.0522], ["Si", 0.833, 0.4992, 0.0533], ["Si", 0.9994, 0.833, 0.0533], ["Si", 0.0009, 0.3338, 0.053], ["C", 0.1667, 0.5, 0.0665], ["C", 0.3333, 0.8333, 0.0665], ["C", 0.1667, 1.0, 0.0665], ["C", 0.3333, 0.3333, 0.0665], ["C", 0.5, 0.6667, 0.0665], ["C", 0.5, 0.1667, 0.0665], ["C", 0.6667, 0.5, 0.0665], ["C", 0.8333, 0.8333, 0.0665], ["C", 0.6667, 1.0, 0.0665], ["C", 0.8333, 0.3333, 0.0665], ["C", 0.0, 0.6667, 0.0665], ["C", 0.0, 0.1667, 0.0665], ["Si", 0.1667, 0.5, 0.1066], ["Si", 0.3333, 0.8333, 0.1066], ["Si", 0.1667, 1.0, 0.1066], ["Si", 0.3333, 0.3333, 0.1066], ["Si", 0.5, 0.6667, 0.1066], ["Si", 0.5, 0.1667, 0.1066], ["Si", 0.6667, 0.5, 0.1066], ["Si", 0.8333, 0.8333, 0.1066], ["Si", 0.6667, 1.0, 0.1066], ["Si", 0.8333, 0.3333, 0.1066], ["Si", 0.0, 0.6667, 0.1066], ["Si", 0.0, 0.1667, 0.1066], ["C", 0.1667, 0.6667, 0.1199], ["C", 0.3333, 0.0, 0.1199], ["C", 0.1667, 0.1667, 0.1199], ["C", 0.3333, 0.5, 0.1199], ["C", 0.5, 0.8333, 0.1199], ["C", 0.5, 0.3333, 0.1199], ["C", 0.6667, 0.6667, 0.1199], ["C", 0.8333, 0.0, 0.1199], ["C", 0.6667, 0.1667, 0.1199], ["C", 0.8333, 0.5, 0.1199], ["C", 0.0, 0.8333, 0.1199], ["C", 0.0, 0.3333, 0.1199], ["Si", 0.1667, 0.6667, 0.1599], ["Si", 0.3333, 0.0, 0.1599], ["Si", 0.1667, 0.1667, 0.1599], ["Si", 0.3333, 0.5, 0.1599], ["Si", 0.5, 0.8333, 0.1599], ["Si", 0.5, 0.3333, 0.1599], ["Si", 0.6667, 0.6667, 0.1599], ["Si", 0.8333, 0.0, 0.1599], ["Si", 0.6667, 0.1667, 0.1599], ["Si", 0.8333, 0.5, 0.1599], ["Si", 0.0, 0.8333, 0.1599], ["Si", 0.0, 0.3333, 0.1599], ["C", 1.0, 0.5, 0.1731], ["C", 0.1667, 0.8333, 0.1731], ["C", 0.0, 0.0, 0.1731], ["C", 0.1667, 0.3333, 0.1731], ["C", 0.3333, 0.6667, 0.1731], ["C", 0.3333, 0.1667, 0.1731], ["C", 0.5, 0.5, 0.1731], ["C", 0.6667, 0.8333, 0.1731], ["C", 0.5, 1.0, 0.1731], ["C", 0.6667, 0.3333, 0.1731], ["C", 0.8333, 0.6667, 0.1731], ["C", 0.8333, 0.1667, 0.1731], ["Si", 1.0, 0.5, 0.2132], ["Si", 0.1667, 0.8333, 0.2132], ["Si", 0.0, 0.0, 0.2132], ["Si", 0.1667, 0.3333, 0.2132], ["Si", 0.3333, 0.6667, 0.2132], ["Si", 0.3333, 0.1667, 0.2132], ["Si", 0.5, 0.5, 0.2132], ["Si", 0.6667, 0.8333, 0.2132], ["Si", 0.5, 1.0, 0.2132], ["Si", 0.6667, 0.3333, 0.2132], ["Si", 0.8333, 0.6667, 0.2132], ["Si", 0.8333, 0.1667, 0.2132], ["C", 0.1667, 0.6667, 0.2265], ["C", 0.3333, 0.0, 0.2265], ["C", 0.1667, 0.1667, 0.2265], ["C", 0.3333, 0.5, 0.2265], ["C", 0.5, 0.8333, 0.2265], ["C", 0.5, 0.3333, 0.2265], ["C", 0.6667, 0.6667, 0.2265], ["C", 0.8333, 0.0, 0.2265], ["C", 0.6667, 0.1667, 0.2265], ["C", 0.8333, 0.5, 0.2265], ["C", 0.0, 0.8333, 0.2265], ["C", 0.0, 0.3333, 0.2265], ["H", 0.1667, 0.6667, 0.2492], ["H", 0.3333, 0.0, 0.2492], ["H", 0.1667, 0.1667, 0.2492], ["H", 0.3333, 0.5, 0.2492], ["H", 0.5, 0.8333, 0.2492], ["H", 0.5, 0.3333, 0.2492], ["H", 0.6667, 0.6667, 0.2492], ["H", 0.8333, 0.0, 0.2492], ["H", 0.6667, 0.1667, 0.2492], ["H", 0.8333, 0.5, 0.2492], ["H", 0.0, 0.8333, 0.2492], ["H", 0.0, 0.3333, 0.2492], ["O", 0.1062, 0.0238, 0.7472], ["O", 0.855, 0.1408, 0.6158], ["B", 0.7583, 0.3885, 0.7238], ["O", 0.6622, 0.5485, 0.9256], ["B", 0.8161, 0.8656, 0.9539], ["B", 0.3999, 0.6814, 0.8164], ["Dy", 0.3534, 0.5216, 0.9365], ["O", 0.8494, 0.1821, 0.9662], ["O", 0.3273, 0.3851, 0.6733], ["O", 0.4841, 0.0324, 0.6151], ["B", 0.9539, 0.3642, 0.699], ["B", 0.0353, 0.9182, 0.7279], ["O", 0.8506, 0.3354, 0.7185], ["B", 0.6693, 0.5211, 0.956], ["B", 0.8937, 0.1272, 0.6776], ["O", 0.6667, 0.6929, 0.8873], ["B", 0.7001, 0.7109, 0.8588], ["B", 0.904, 0.4046, 0.8298], ["O", 0.1511, 0.1171, 0.8498], ["B", 0.2002, 0.0201, 0.8993], ["O", 0.0405, 0.7148, 0.6979], ["B", 0.588, 0.6669, 0.6312], ["B", 0.2717, 0.1005, 0.8522], ["O", 0.5154, 0.8176, 0.8125], ["B", 0.7174, 0.681, 0.9142], ["B", 0.4404, 0.0771, 0.6853], ["O", 0.9386, 0.7808, 0.736], ["O", 0.8341, 0.4793, 0.8362], ["O", 0.6895, 0.836, 0.9676], ["B", 0.9592, 0.2156, 0.8494], ["B", 0.9351, 0.0854, 0.6275], ["O", 0.9512, 0.9572, 0.965], ["O", 0.4083, 0.1796, 0.7013], ["O", 0.1317, 0.6834, 0.6536], ["O", 0.7168, 0.7084, 0.6481], ["O", 0.2349, 0.9821, 0.9237], ["O", 0.9863, 0.1837, 0.8207], ["B", 0.1282, 0.4452, 0.8795], ["B", 0.4486, 0.8239, 0.9509], ["O", 0.0031, 0.5917, 0.9202], ["O", 0.5869, 0.5365, 0.6843], ["O", 0.4947, 0.2502, 0.7893], ["B", 0.1313, 0.8348, 0.7937], ["O", 0.9663, 0.4848, 0.6133], ["B", 0.2085, 0.7183, 0.7954], ["O", 0.0545, 0.5205, 0.8753], ["O", 0.9007, 0.3435, 0.9272], ["O", 0.3997, 0.2762, 0.7457], ["O", 0.5133, 0.86, 0.694], ["O", 0.6269, 0.0426, 0.8606], ["O", 0.9105, 0.6299, 0.8781], ["O", 0.4807, 0.7964, 0.9249], ["O", 0.981, 0.2534, 0.6916], ["O", 0.6233, 0.7935, 0.6143], ["O", 0.1607, 0.7631, 0.7719], ["B", 0.2395, 0.9908, 0.9522], ["B", 0.4595, 0.5095, 0.6709], ["B", 0.6813, 0.1597, 0.8449], ["O", 0.3095, 0.3194, 0.7881], ["Dy", 0.2212, 0.5148, 0.6462], ["O", 0.805, 0.5316, 0.7241], ["B", 0.6175, 0.0002, 0.6875], ["O", 0.2593, 0.6843, 0.6941], ["B", 0.7119, 0.6532, 0.6733], ["O", 0.1705, 0.8374, 0.614], ["O", 0.5242, 0.5119, 0.9665], ["O", 0.3368, 0.9332, 0.6943], ["O", 0.3106, 0.1255, 0.965], ["O", 0.1699, 0.3383, 0.6162], ["O", 0.9702, 0.1015, 0.6563], ["B", 0.1192, 0.7895, 0.6402], ["O", 0.6195, 0.2911, 0.73], ["O", 0.9298, 0.0952, 0.8683], ["B", 0.0506, 0.0004, 0.7739], ["O", 0.7582, 0.6457, 0.8439], ["O", 0.7755, 0.0926, 0.9208], ["O", 0.3371, 0.1516, 0.6143], ["O", 0.3107, 0.6605, 0.6134], ["O", 0.176, 0.787, 0.8173], ["B", 0.0101, 0.8206, 0.6824], ["O", 0.0609, 0.9529, 0.6992], ["B", 0.3697, 0.8258, 0.6946], ["O", 0.4636, 0.6164, 0.6534], ["B", 0.3989, 0.284, 0.7751], ["O", 0.7589, 0.9823, 0.8093], ["O", 0.3651, 0.1405, 0.8306], ["O", 0.0783, 0.9252, 0.7943], ["B", 0.9017, 0.0685, 0.8041], ["O", 0.7975, 0.8173, 0.9258], ["O", 0.003, 0.511, 0.9661], ["B", 0.1146, 0.6463, 0.6841], ["O", 0.3569, 0.691, 0.9662], ["O", 0.2833, 0.6466, 0.7967], ["O", 0.0643, 0.8632, 0.6552], ["O", 0.0338, 0.4874, 0.6839], ["O", 0.9606, 0.0514, 0.78], ["O", 0.8415, 0.2605, 0.8459], ["B", 0.8383, 0.5829, 0.8528], ["O", 0.6751, 0.815, 0.8477], ["B", 0.0523, 0.0817, 0.8716], ["B", 0.8405, 0.4945, 0.6156], ["Dy", 0.1965, 0.4012, 0.812], ["O", 0.665, 0.3863, 0.9642], ["O", 0.3851, 0.5765, 0.8332], ["O", 0.5865, 0.1081, 0.6842], ["Dy", 0.2224, 0.1519, 0.6681], ["O", 0.9926, 0.0138, 0.6136], ["O", 0.8431, 0.7175, 0.6888], ["O", 0.5345, 0.5316, 0.6146], ["O", 0.0765, 0.0312, 0.8965], ["B", 0.841, 0.2048, 0.938], ["O", 0.616, 0.2042, 0.8257], ["O", 0.4871, 0.9536, 0.9643], ["Dy", 0.6653, 0.9267, 0.8936], ["O", 0.0963, 0.3412, 0.858], ["O", 0.0076, 0.4405, 0.8116], ["O", 0.1961, 0.3672, 0.9643], ["B", 0.9917, 0.5788, 0.8915], ["O", 0.3902, 0.0947, 0.6563], ["O", 0.2245, 0.4704, 0.8996], ["O", 0.7565, 0.0269, 0.6831], ["O", 0.2925, 0.0474, 0.8769], ["O", 0.7976, 0.6469, 0.9675], ["O", 0.8537, 0.6295, 0.6127], ["B", 0.9668, 0.4788, 0.9385], ["B", 0.6503, 0.8714, 0.8231], ["B", 0.478, 0.2522, 0.7261], ["O", 0.1775, 0.8613, 0.9664], ["B", 0.4916, 0.1979, 0.8156], ["O", 0.7072, 0.3692, 0.614], ["B", 0.895, 0.6693, 0.7154], ["B", 0.4096, 0.0895, 0.6278]]}, "definitions": "The barrier for holes is the channel's valence edge less the insulator's, and that for electrons is the insulator's conduction edge less the channel's. By our own rule, the glass's valence edge passes over one filled level for every 20 anions, which in oxides usually puts it 0.2 to 0.7 eV under the highest, and with nitrogen can put it further. Its conduction edge passes over up to as many empty levels that are spread over fewer than ten atoms.", "run_times": ["r²SCAN and HSE06 on the channel's crystal in our DFT code (8 atoms): 8 s on 16 vCPUs (Intel Xeon).", "melt, quench and vibrations of the glass with PET-MAD, 6 runs (125 atoms): 2,662 to 3,366 s each on 4 vCPUs (AMD EPYC).", "r²SCAN relaxation of the glass in our DFT code, 6 runs (125 atoms): 590 to 1,026 s each on 16 vCPUs (Intel Xeon).", "levels of the glass in our DFT code, once with HSE06 and twice with dielectric-dependent PBE0, 6 runs (125 atoms): 305 to 611 s each on 16 vCPUs (Intel Xeon).", "melt and quench of the insulator on the channel with PET-MAD, 10 runs (300 atoms): 1,285 to 2,053 s each on 16 vCPUs (AMD EPYC).", "r²SCAN relaxation of the stack in our DFT code, 10 runs (396 atoms): 357 to 697 s each on 16 vCPUs (Intel Xeon)."]}